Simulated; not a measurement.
{"step": "Ru(chd)(CO)3* → Ru(cyclo[CH2CHCHCHCHCH])(CO)3* + H*", "covered_by": "Al*, 24 in the cell, or 14.9 a nm²", "abbreviations": {"chd": "1,3-cyclohexadiene, C6H8"}, "face": "RuAl(100)", "about": "Part of a network of reactions for the thermal atomic layer deposition of RuAl on itself. The slab was cut from the crystal at rev-vdW-DF2's lattice (a = 2.993 Å), and is 8.8 Å thick, with its lowest 57% of atoms held and Al outermost. In rev-vdW-DF2 it had the lowest surface energy of 8 endings of 5 low-index faces that aren't polar, each in its smallest cell, at chemical potentials midway between those of the film's equilibria with its two neighbouring solids. In rev-vdW-DF2's tests of this slab with Cl, CO and an adatom, a finer k-mesh than the energies' moved an energy of adsorption by up to 0.02 eV (0.9%), a wider cell (where the site was the same) by 0.02 eV (0.9%), and more held layers by 0.02 eV (1.2%), where the percentages are of those energies' mean size.", "method": "Plane-wave PAW DFT in our DFT code. rev-vdW-DF2 made the structures and vibrations, from starts that learned potentials proposed, and r²SCAN+rVV10, optB88-vdW and RPBE are single points on those structures. optB88-vdW is close kin to rev-vdW-DF2, so their agreement shows little. RPBE has no dispersion, so it binds large fragments too weakly, to the slab and to each other. A star marks what is adsorbed. Energies are electronic, with no zero-point energy unless they say so. PET-MAD ran with D3 dispersion. The slab is Al72Ru54, with its lowest 72 atoms held, in a cell of 1.61 nm² by 32.5 Å, with a dipole correction. Its k-mesh is 2×2 shifted for structures and 3×3 for energies, which are extrapolated from a Gaussian smearing of 0.2 eV. Each energy had a search for lower electronic states. rev-vdW-DF2's also tested for a magnet, and the other methods have spin only where it found one. In a bond or a structure the slab's atoms are marked (s) and the layer's (l), and z is from the slab's highest atom under the layer alone. Atoms count as bonded within 1.22 times the sum of their covalent radii plus 0.1 Å, and hollows of different stacking aren't told apart. Wavenumbers are with the slab held still, so by the reduced mass the stretch of a bond to one of its atoms is too low, by up to about half where that atom is much the lighter. The layer is held still too, so the stretch of a heavy atom's bond to one of its light atoms can be several times too low. The layer serves as the surface. Its atoms stay near their places in the lowest arrangement found in which all touch the slab, and none of the slab's moves by over about 1.8 Å. Each energy is taken against that layer alone. Whatever the equation names is added to the whole layer. Whether such a layer would form, or last at a process's temperature, isn't tested here. Each reactant and product is at its lowest found, in a cell of its own with the whole layer.", "the_layer_alone_in_rev-vdW-DF2": {"copies_by_their_bonds": {"Al to 4 Al and 1 Ru": 12, "Al to 4 Al": 6, "no bond to the slab": 6}, "contacts_of_bonding_length_between_copies": {"Al–Al": 60}}, "search": "The learned potential PET-MAD began 18 scans and 40 guesses with the bonds half made, and refined the lowest. DFT tried 2 of its lowest paths, and a lower one may exist. Moves between sites are taken to be faster than the step.", "known_errors": ["Against 15 barriers of small molecules on Ru, Rh, Ir and NiAl, derived from measurements (three are those of functionals that match molecular beams, one of them RPBE), the mean absolute error was 0.41 eV (46% of the mean size) in rev-vdW-DF2, 0.50 (55%) in r²SCAN+rVV10, 0.35 (39%) in optB88-vdW and 0.16 (18%) in RPBE. On average rev-vdW-DF2 put the 7 from the gas 0.56 eV (77%) too low, the 5 splittings on the surface 0.29 eV (31%) too low and the 3 recombinations 0.28 eV (22%) too high. In rev-vdW-DF2, 29 differences between them of over 0.2 eV (0.87 on average) were 58% off, and 86% had the right sign. So rev-vdW-DF2 missed our pass mark (0.2 eV and 25%, with differences under 50% off and 85% right in sign). RPBE met it. Trends between faces are barely tested. No measured case had a halogen, a precursor or a large ligand, or was on Mo or a silicide.", "In all 26 whole reactions that were checked against tabulated enthalpies (of metal halides, carbonyls and RuO₄), all four methods put the way from the gaseous precursor to the film too far uphill, by a mean 1.6 to 1.9 eV a molecule (47% to 57% of the mean size). Their spread doesn't show this error, and how it's shared among the steps is unknown.", "That check is of clean faces. Among spectators only two values were checked, water's binding among O on Ru and CO's barrier to burning among O on Rh (with 0.44 of a layer, against the measured 0.5), and the mean absolute error was 0.18 eV (20% of the mean size) in rev-vdW-DF2, 0.33 (37%) in r²SCAN+rVV10, 0.18 (21%) in optB88-vdW and 0.27 (30%) in RPBE. These are too few for a pass.", "A lower arrangement may exist. A fragment that is no step's reactant has seldom had such a start.", "Of 161 random states and tops on covered faces, a search twice as long from another seed found one lower by over 0.1 eV for 29 (18%), by 1.12 eV at most, and only a higher one for 25. It found one for 1 of the 2 that had none.", "In 14 random cases with no spin in the narrower cells, VASP's r²SCAN+rVV10 gave the saddles' heights over their two ends within 0.008 eV of this program's on average (1.0% of their mean size), and 0.04 eV at worst."], "outcome": "The top is a saddle that was converged on DFT's forces, with a negative curvature along its mode. DFT relaxations from its two sides gave the structures before and after it. Those could stop at 0.05 eV/Å, so either may be a shelf and no true minimum.", "top_above_the_reactants_eV": {"covered": {"rev-vdW-DF2": 1.66, "r²SCAN+rVV10": 1.78, "optB88-vdW": 1.63, "RPBE": 1.77, "range": "0.15 eV, 9% of their mean size (0.15 eV without RPBE)"}, "clean": {"rev-vdW-DF2": 0.97, "r²SCAN+rVV10": 1.05, "optB88-vdW": 0.98, "RPBE": 0.93}}, "top_above_the_free_molecule_eV": {"covered": {"rev-vdW-DF2": 0.62, "r²SCAN+rVV10": 0.49, "optB88-vdW": 0.4, "RPBE": 2.33, "range": "1.93 eV, 201% of their mean size (0.22 eV without RPBE)", "signs": "agree"}, "clean": {"rev-vdW-DF2": -0.54, "r²SCAN+rVV10": -0.46, "optB88-vdW": -0.7, "RPBE": 0.99}}, "rise_of_the_top_from_the_clean_face_eV": {"rev-vdW-DF2": 1.16, "r²SCAN+rVV10": 0.96, "optB88-vdW": 1.1, "RPBE": 1.34, "range": "0.38 eV, 33% of their mean size (0.20 eV without RPBE)", "signs": "agree"}, "rates": {"about": "By transition-state theory, at kT/h over the highest in free energy of the top and the two sides, with no tunnelling, diffusion or count of equivalent paths. Where two fragments meet, a constant is per site, and is to be multiplied by both coverages. The adsorbate's atoms vibrate harmonically on a rigid slab, with imaginary modes and those under 50 cm⁻¹ raised to that, which understates the entropy of what is loosely bound. They leave out the layer's own vibrations and the entropy of its arrangements. The products apart have no energy here, so no rise to them is counted.", "°C": [200, 300, 400], "forward": {"rev-vdW-DF2_zero_point_change_to_the_top_eV": -0.24, "rev-vdW-DF2_prefactor_over_the_top_at_300_°C_per_s": "1.4e+13", "log10_rate_constant_per_s": {"rev-vdW-DF2": [-2.1, 0.7, 2.6], "r²SCAN+rVV10": [-3.4, -0.4, 1.7], "optB88-vdW": [-1.8, 0.9, 2.9], "RPBE": [-3.3, -0.3, 1.8], "range": [1.6, 1.3, 1.2], "range_without_RPBE": [1.6, 1.3, 1.2]}}, "from_the_gas": {"about": "Of an ideal gas that is trapped at every collision, and then either leaves or takes this step, on 15 sites a nm².", "collisions_per_site_and_s_at_10_Pa": [5000.0, 4500.0, 4200.0], "log10_chance_per_collision": {"rev-vdW-DF2": [-10.8, -9.8, -9.1], "r²SCAN+rVV10": [-9.4, -8.7, -8.2], "optB88-vdW": [-8.4, -7.9, -7.5], "RPBE": [-28.9, -24.8, -21.9], "range": [20.5, 16.9, 14.4], "range_without_RPBE": [2.4, 1.9, 1.6]}}}, "in_rev-vdW-DF2": {"apart": {"Ru(chd)(CO)3*": "Ru to 1 Al; C to 3 Al; O to 2 Al"}, "along_the_path": {"before": {"eV_against_the_top_on_the_structures_mesh": -1.67, "parting_C11–H13_Å": 1.1, "bonded": "Ru to 1 Al; C to 1 Al; C to 3 Al; O to 2 Al"}, "top": {"eV_against_the_top_on_the_structures_mesh": 0.0, "parting_C11–H13_Å": 1.75, "bonded": "Ru to 1 Al; H to 1 Al; C to 3 Al; O to 2 Al"}, "after": {"eV_against_the_top_on_the_structures_mesh": -0.35, "parting_C11–H13_Å": 2.52, "bonded": "Ru to 2 Al; H to 2 Al; C to 3 Al; O to 2 Al"}}, "at_the_top": {"bonds_to_the_slab_Å": {"Ru1–Al(l)": [2.56], "H13–Al(l)": [1.7], "C16–Al(l)": [1.97, 2.1, 2.19], "O17–Al(l)": [1.84, 1.87]}, "own_bonds_Å": {"Ru1–C2": 2.28, "Ru1–C4": 2.17, "C2–C4": 1.42, "Ru1–C6": 2.28, "C4–C6": 1.42, "C6–C8": 1.52, "C8–C11": 1.5, "C2–C14": 1.45, "C11–C14": 1.39, "Ru1–C16": 2.19, "C16–O17": 1.58, "Ru1–C18": 1.88, "C18–O19": 1.17, "Ru1–C20": 1.88, "C20–O21": 1.16}, "bader_charge_e": -3.59, "bader_charges_e": {"Ru1": 0.45, "C2": -0.12, "C4": -0.09, "C6": -0.11, "C8": 0.06, "C11": -0.04, "C14": -0.09, "C16": -1.34, "O17": -1.39, "C18": 0.81, "O19": -1.17, "C20": 0.89, "O21": -1.14}, "work_function_eV": {"the_layer_alone": 4.27, "with_it": 4.05}, "wavenumbers_cm-1": "484i 31 38 55 65 69 82 90 96 108 158 209 232 255 340 350 372 395 405 429 444 470 477 484 491 517 543 551 562 607 638 679 762 794 831 839 855 896 930 944 969 981 1083 1109 1127 1154 1212 1286 1305 1378 1403 1417 1427 1516 1861 1935 2867 2917 3036 3063 3080 3093 3105", "structure_Å": "Ru1 0.00 0.00 5.41; C2 -1.31 1.47 6.58; H3 -2.38 1.28 6.56; C4 -0.45 0.69 7.42; H5 -0.85 -0.08 8.07; C6 0.94 0.94 7.26; H7 1.63 0.29 7.81; C8 1.45 2.35 7.04; H9 2.41 2.34 6.49; H10 1.68 2.80 8.02; C11 0.46 3.23 6.32; H12 0.61 4.31 6.33; H13 1.20 3.37 4.75; C14 -0.81 2.73 6.06; H15 -1.54 3.37 5.55; C16 -1.38 -0.22 3.72; O17 -2.03 1.20 3.49; C18 1.74 -0.41 4.81; O19 2.87 -0.63 4.64; C20 -0.50 -1.77 5.82; O21 -0.81 -2.88 5.91; Al(l) -0.21 1.61 3.44; Al(l) 1.77 3.54 3.15; Al(l) -0.40 -0.87 1.98; Al(l) -2.92 -1.37 3.33; Al(l) -2.85 1.36 1.85"}}, "notes": ["Ru(chd)(CO)3* is bound differently on the clean face (Ru to 1 Al; C to 1 Al; O to 1 Al (×2)), so the two faces' values are of unlike states.", "The two faces' tops are bound in unlike ways, so their difference includes a change of path.", "In RPBE the reactant lies above the free molecule at this structure, so barriers and rates from that state mean little there."], "doubts": ["Some of these results are doubtful; see the notes after them."], "notes_on_the_results": {"doubts": ["Ru(chd)(CO)3* moves an atom of the slab or the layer by 0.76 Å, so it doesn't simply lie on the face as that was cut.", "The layer itself may not last. In rev-vdW-DF2 a structure of it in which a copy rose out of contact with the slab lay 0.27 eV lower, and was set aside."]}, "run_times": ["a search for a fragment's layers with the learned potential PET-MAD (162 atoms): 1,801 s on 16 vCPUs (AMD EPYC).", "anneals by molecular dynamics, and relaxations with a learned potential, and not DFT (150 atoms): 136 s on one shared H100.", "relaxations with a learned potential, and not DFT (150 atoms): 1 s on one shared H100.", "rev-vdW-DF2 relaxation of a slab in our DFT code, 5 runs (150 atoms): 68 to 249 s each on 16 vCPUs (AMD EPYC, Intel Xeon).", "rev-vdW-DF2 single point on a slab in our DFT code, with a search for lower electronic states, 3 runs (150 atoms): 96 to 552 s each on 16 vCPUs (AMD EPYC, Intel Xeon).", "a search for a fragment's poses with the learned potential PET-MAD (171 atoms): 1,985 s on 16 vCPUs (AMD EPYC).", "a search for a step's saddles with the learned potential PET-MAD (171 atoms): 3,907 s on 16 vCPUs (Intel Xeon).", "rev-vdW-DF2 search for a saddle and its ends in our DFT code, with the learned potential PET-MAD choosing the steps (171 atoms): 12,338 s on 16 vCPUs (Intel Xeon).", "r²SCAN+rVV10 single point on a slab in our DFT code, with a search for lower electronic states, 2 runs (150 to 171 atoms): 295 to 369 s each on 16 vCPUs (AMD EPYC).", "optB88-vdW single point on a slab in our DFT code, with a search for lower electronic states, 2 runs (150 to 171 atoms): 153 to 342 s each on 16 vCPUs (AMD EPYC, Intel Xeon).", "RPBE single point on a slab in our DFT code, with a search for lower electronic states, 2 runs (150 to 171 atoms): 125 to 358 s each on 16 vCPUs (Intel Xeon).", "rev-vdW-DF2 single point on a slab in our DFT code, with a search for lower electronic states (171 atoms): 197 s on 32 vCPUs (AMD EPYC).", "a run of our DFT code that needed more memory, 4 runs (171 atoms): 165 to 587 s each on 16 vCPUs (AMD EPYC, Intel Xeon).", "rev-vdW-DF2 force constants of an adsorbate by finite differences in our DFT code, 4 runs (171 atoms): 996 to 1,402 s each on 32 vCPUs (AMD EPYC)."]}